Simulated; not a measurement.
{"formula": "Fr2CuAsS4", "space_group": "P-1", "property": "relaxed structure and formation energy", "method": {"name": "r²SCAN+rVV10", "program": "dft", "known_error": "On compounds with a large volume per atom in our tests, it missed measured formation enthalpies by 0.06 eV per atom and volumes by 1.7% on average."}, "notes": ["A learned potential took the relaxation's first steps, and DFT finished it. No distortion of lower symmetry was looked for, except any that an order of spins or orbitals brings, so the crystal may be unstable against one.", "The values with spin–orbit coupling rest on a further run, with no atom moved. All the others leave it out.", "The hull is built from a list of measured and predicted phases of these elements, in the same method. Most of those were relaxed by a learned potential and then loosely by DFT, which in a few left the potential's cell as it was.", "A label such as Fr1 counts that element's sites, in the structure's order.", "Our list of phases has no other structure of this formula, so none was compared.", "Nearly all the compounds of Fr from which the hull is built are copies of like elements' compounds, so a missing competing phase is likelier than usual.", "Francium has no stable isotope, so this crystal is radioactive.", "r²SCAN+rVV10 puts Cu's and Ag's filled d levels too high, so such a compound's gap is typically 0.6 to 1.1 eV too narrow, and can close."], "structure": {"cell": {"a": 6.578, "b": 7.305, "c": 10.509, "alpha": 74.42, "beta": 77.82, "gamma": 73.38}, "sites": [["Fr", "2i", 0.2063, 0.2508, 0.091], ["Fr", "2i", 0.278, -0.0022, 0.6966], ["Cu", "2i", 0.1272, 0.5732, 0.5701], ["As", "2i", 0.3562, 0.6246, 0.2774], ["S", "2i", 0.2307, 0.8346, 0.4058], ["S", "2i", 0.2329, 0.3661, 0.3939], ["S", "2i", 0.2456, 0.7459, 0.0851], ["S", "2i", 0.291, 0.4607, 0.7511]], "relaxed_in": "r²SCAN+rVV10", "before_relaxation": {"source": "a guess, made by putting other elements into another crystal's structure, with its cell estimated from like compounds, by learned potentials and a fit to DFT's volumes", "space_group": "P-1", "cell": {"a": 6.635, "b": 7.353, "c": 10.938, "alpha": 73.29, "beta": 76.64, "gamma": 72.65}, "sites": [["Fr", "2i", 0.2103, 0.2544, 0.0893], ["Fr", "2i", 0.2776, 0.0019, 0.6948], ["Cu", "2i", 0.1223, 0.5902, 0.5756], ["As", "2i", 0.3562, 0.624, 0.2794], ["S", "2i", 0.2333, 0.8382, 0.4032], ["S", "2i", 0.2394, 0.358, 0.3899], ["S", "2i", 0.2417, 0.7486, 0.0926], ["S", "2i", 0.286, 0.4565, 0.7523]]}}, "values": {"formation_energy_eV_per_atom": -0.791, "energy_above_hull_meV_per_atom": 16, "band_gap_eV": 1.3, "gap_is_direct": false, "least_direct_gap_eV": 1.32, "density_g_per_cm3": 5.13, "volume_Å3_per_atom": 28.82, "magnetic_order": "none", "formation_energy_with_spin_orbit_eV_per_atom": -0.793, "band_gap_with_spin_orbit_eV": 1.29, "least_direct_gap_with_spin_orbit_eV": 1.31, "dimensions_of_bonding": 3, "is_polar": false, "nearest_neighbours_Å": {"As–S": 2.16, "Cu–S": 2.23, "Fr–S": 3.48}, "neighbours": {"Fr1": "8 S at 3.48 to 3.84 Å", "Fr2": "9 S at 3.51 to 3.99 Å and 1 Cu at 3.95 Å", "Cu": "4 S at 2.23 to 2.56 Å [CuS₄ tetrahedron, uneven bonds, angles 89 to 118°]", "As": "4 S at 2.16 to 2.22 Å [AsS₄ tetrahedron, angles 103 to 113°]", "S1 and S4": "1 As at 2.18 to 2.20 Å, 1 Cu at 2.23 to 2.36 Å (As–S–Cu 86 to 118°) and 4 Fr at 3.48 to 3.84 Å", "S2": "1 As at 2.22 Å, 2 Cu at 2.25 and 2.56 Å and 3 Fr (1 at 3.55, 1 at 3.58 and 1 at 3.67 Å)", "S3": "1 As at 2.16 Å and 6 Fr at 3.64 to 3.99 Å"}, "shortest_distances_of_other_pairs_Å": {"Cu–Cu": 3.0, "Fr–As": 4.18}, "lowest_mixture_of_other_formulas": [{"formula": "Fr3AsS4", "space_group": "Pnma", "share_of_atoms": 0.667, "formation_energy_eV_per_atom": -1.056, "structure_is_by_analogy": true}, {"formula": "Cu9As4S12", "space_group": "R3", "share_of_atoms": 0.26, "formation_energy_eV_per_atom": -0.325, "structure_is_by_analogy": true}, {"formula": "CuS", "space_group": "R-3m", "share_of_atoms": 0.042, "formation_energy_eV_per_atom": -0.291, "structure_is_from": "our own calculations"}, {"formula": "CuS2", "space_group": "Pnnm", "share_of_atoms": 0.031, "formation_energy_eV_per_atom": -0.214, "structure_is_from": "the Materials Project"}], "energy_above_that_mixture_meV_per_atom": 16}, "notes_on_the_results": {"notes": ["Through its 4 S, Cu shares edges with 1 Cu and 1 As, and corners with 2 As. Through its 4 S, As shares an edge with 1 Cu, and corners with 2 Cu. That count leaves out Fr.", "The formation energy is relative to bcc Fr (a calculated form, as the solid has never been made), fcc Cu, grey As and orthorhombic S₈.", "The CuS in the mixture lies 8 meV per atom below a measured form, which is in space group P6_3/mmc (COD 9009723).", "The relaxed crystal is itself among the listed phases, one built by analogy with a form of Cs₂CuAsS₄.", "No moments survive from a start with parallel spins.", "The band gap is indirect, from the zone-boundary point k = (0.5, 0, 0) to Γ. The least direct gap lies at Γ. Here k is in the reciprocal axes of the conventional cell."]}, "run_times": {"relaxation_and_ground_state": ["The learned potential PET-MAD, first guess at the structure, which DFT may not use (16 atoms): 13 s on 4 vCPUs (AMD EPYC).", "r²SCAN+rVV10 single point, 2 runs (16 atoms): 18 s (90 k-points) and 61 s (18 k-points, spin-polarised) on 16 vCPUs.", "r²SCAN+rVV10 single point (16 atoms, 18 k-points): 87 s on 4 vCPUs (Intel Xeon).", "r²SCAN+rVV10 relaxation (16 atoms, 18 k-points, 11 steps): 3.6 min on 16 vCPUs (Intel Xeon).", "r²SCAN+rVV10 single point with band energies, 3 runs (16 atoms, 24 k-points): from 15 s (bands at 29 k-points) to 71 s (bands at 117 k-points) on 16 vCPUs, summing to 2.0 min.", "r²SCAN+rVV10+SOC single point with band energies (16 atoms, 18 k-points, bands at 11 k-points): 60 s on 16 vCPUs (AMD EPYC).", "Together these used 2.2 vCPU-hours."]}}